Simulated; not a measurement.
{"property": "capture of carriers at a defect's level", "host": "α-quartz SiO₂", "formula": "SiO2", "space_group": "P3_221", "defect": "B on a site of Si next to N on a site of O", "symbol": "B_Si–N_O", "level": "(-1/-2)", "method": "Every value is calculated by DFT, and not measured, in our plane-wave PAW DFT code. Each is under its method's name: the screened hybrid HSE06; DD-r²SCAN, which is r²SCAN with a share of 1/ε∞ = 0.417 of unscreened exact exchange; the middle-range hybrid HISS; or plain r²SCAN, whose gap is too narrow. The cell has 144 sites, on r²SCAN's lattice, with one mean-value k-point and smooth cutoffs centred on 510 eV (HSE06 and HISS) and 540 eV (DD-r²SCAN and r²SCAN). Each charge's start came from a search of many sites, shapes and spins in r²SCAN and HSE06, on an earlier build. HSE06 relaxed those starts. To find two states that a downhill path joins, one charge's structure is then given the other charge and relaxed. Each method relaxed both states at those spins, and followed each along the line through the minima, with closed shells kept unpolarised. Lower electronic states were searched for at both minima's structures, and not at the other points. The points take a looser SCF tolerance than the default, which moved a test's energy by under 0.2 meV. Where the carrier leaves its orbital on the defect, the difference of the two curves is extended as a straight line. Levels have Kumagai and Oba's correction (Phys. Rev. B 89, 195205), and count from that method's own band edges. The ions beyond the cell are added, as a second vibration that a point charge displaces, to the relaxation energies, Huang–Rhys factors, light, barriers and cross-sections. Cross-sections follow Alkauskas, Yan and Van de Walle (Phys. Rev. B 90, 075202), on each method's anharmonic curves. All take HSE06's electron–phonon coupling with the bands within 26 meV of the edge, uncorrected for the cell's charge, and a point charge's Sommerfeld factor at HSE06's harmonic mean mass. That analysis is by our own code. There is no spin–orbit coupling, dispersion term, vibrational entropy or narrowing of the gap by vibrations.", "lab_check": {"result": "This kind missed most of the marks that were set before it was compared with measurements. Only its levels passed. The figures are HSE06's, mostly for Si, Ge and GaN, and no gate oxide or silicon nitride was checked.", "levels": "Passed in HSE06 and DD-r²SCAN, and missed in the other two. 55 of 57 were found, and missed by 0.13 eV on average (10% of the gap), and by up to 0.67. DD-r²SCAN's missed by 0.13, HISS's by 0.18 and r²SCAN's by 0.28. Differences within a host missed by 0.14 eV, which is 90% of their mean size, though those over 0.2 eV had the right sign in 93% of pairs. The only three in oxides (Ga₂O₃ and ZnO) were all about 0.4 eV too shallow (34 to 71% of their depth). HSE06's gaps of GaN and AlN are 8% too narrow, and the other hybrids' 5 to 16% too wide. Oxides' gaps may be further off.", "relaxation_energies": "Missed. 20 were too large by 0.17 eV on average (53% of the measured mean), as an offset and not a factor, and the other hybrids' were larger still. In GaN about 0.07 eV of that comes from how the measured ones are defined. Changes within a host were good to 28%, and those over 0.1 eV had the right sign in 96% of pairs. Ten phonon energies were 37% too low, largely as they leave out the ions beyond the cell.", "light": "Missed. All 16 energies were too low, by 0.45 eV on average (17%; DD-r²SCAN's missed by 12% and HISS's by 11%) and by up to 1.3 in ZnO, though changes over 0.2 eV within a host all had the right sign. Ten widths in GaN were within 11% on average, but their order was unreliable.", "cross_sections": "Missed badly. 30 of 44 got a value. The 16 that release under three times their relaxation energy were off by a median factor of 10, and by up to 10⁵. The other 14 were off by a median factor of about 6,000, and by up to 10¹⁰ or more, nearly all too low, as were all 7 at attractive centres.", "barriers": "Missed. The cross-sections' own had a value for only 11, which missed by 0.02 eV on average, or as much as their size. Of the 16 classical barriers on the curves, 8 were under 0.1 eV, and the rest were 0.12 to 2.3 eV. So a high barrier or a small cross-section here doesn't show that the real capture is slow."}, "known_error": "A random sample, of 69 levels of 25 defects, was repeated in HSE06 in a cell about twice as large, at one k-point. In gaps over 2 eV the levels moved by 0.3% of the gap on average, the relaxation energies by 1.5% of their mean and the barriers by 5% of theirs. In narrower gaps those were 1.3%, 7% and 27%, the last mostly in a few cases. Cross-sections typically moved under twofold, but at worst by over 10⁵ (in Ge). By the later, fuller set of those repeats, about one in nine distances between the minima, and one in seven Huang–Rhys factors, moved by 10% or more. Searching 26 crossings in all coordinates changed their barriers by about 20% of their mean, and lowered 5 by over 0.1 eV. In a small cell, VASP's HSE06 repeated 172 sums of the two relaxation energies to 0.3% of their mean in the wider gaps, and to 0.5% in the narrower. In one more it ended in another electronic state, and was 55% higher. A barrier that rests on an extended curve is rough. Searching 61 defects again, with three times the random moves, found a lower state at 7 of their 183 stable charges (4%).", "definitions": "Q is the mass-weighted distance along the straight line from the higher charge's minimum (x = 0) to the lower's (x = 1). A charge's relaxation energy is its energy at the other's structure above its own minimum. Its phonon energy is from the cell's curvature along Q about that minimum, and its Huang–Rhys factor counts the phonons in its relaxation. A barrier on the curves is the least classical energy at which the two states meet, with the carrier at its band's edge. Tunnelling or a crossing off the line can make a real activation energy far lower, and a repulsive centre's field adds to it. Marcus's is (released − λ)²/4λ, for the mean relaxation energy λ, where the two are within twofold. A capture is inverted if it releases more than the final charge's relaxation energy. Light's energies are vertical ones, between the level and that band's edge. They're given where they lie in the gap and both charges keep the carrier on the defect, and don't show that it glows. A width is at half height, for a Gaussian. It takes one vibration along the line for all those in the cell, and so is narrower than they would give wherever soft and stiff ones both take part. A cross-section is for direct capture by many phonons alone, into one final structure, and is the coefficient over √(3kT/m), with the density-of-states mass. It leaves out capture through excited or hydrogen-like states, other vibrations, Auger capture and light, so a real one can be far larger. The carrier is taken to be in its band, though many oxides trap holes by themselves. A host's atom between the sites, with an empty site beside it, has sometimes just swung aside by about 1 Å, with its bonds whole. A small v is a vacancy.", "notes_with_values_in_HSE06_unless_they_name_another_method": ["Some of these results are doubtful; see the notes after them."], "band_gap_eV": {"HSE06": 7.82, "DD-r²SCAN": 10.58, "HISS": 8.97, "r²SCAN": 6.61}, "level_above_valence_band_eV": {"HSE06": 5.84, "DD-r²SCAN": 7.84, "HISS": 6.71, "r²SCAN": 4.94}, "distance_between_the_minima_u½Å": {"HSE06": 1.67, "DD-r²SCAN": 1.72, "HISS": 1.71, "r²SCAN": 1.65}, "longest_move_of_an_atom_Å": {"HSE06": 0.13, "DD-r²SCAN": 0.13, "HISS": 0.13, "r²SCAN": 0.13}, "part_of_each_relaxation_energy_from_ions_beyond_the_cell_eV": 0.33, "states": [{"charge": -1, "net_spin_μB": 1, "structure_in_HSE06": "One B lies on a 4-fold site of Si, with 3 O at 1.47 Å and 1 N at 1.53 Å. One N lies on a 2-fold site of O, with 1 B at 1.53 Å and 1 Si at 1.69 Å. Those two atoms are 1.53 Å apart.", "relaxation_energy_eV": {"HSE06": 1.27, "DD-r²SCAN": 1.34, "HISS": 1.33, "r²SCAN": 1.22}, "phonon_energy_meV": {"HSE06": 52, "DD-r²SCAN": 52, "HISS": 52, "r²SCAN": 51}, "Huang_Rhys_factor": {"HSE06": 21.0, "DD-r²SCAN": 22.0, "HISS": 22.0, "r²SCAN": 20.0}}, {"charge": -2, "net_spin_μB": 0, "structure_in_HSE06": "One B lies on a 4-fold site of Si, with 1 N at 1.44 Å and 3 O at 1.52 to 1.54 Å. One N lies on a 2-fold site of O, with 1 B at 1.44 Å and 1 Si at 1.59 Å. Those two atoms are 1.44 Å apart.", "relaxation_energy_eV": {"HSE06": 1.28, "DD-r²SCAN": 1.35, "HISS": 1.34, "r²SCAN": 1.25}, "phonon_energy_meV": {"HSE06": 55, "DD-r²SCAN": 56, "HISS": 56, "r²SCAN": 55}, "Huang_Rhys_factor": {"HSE06": 20.0, "DD-r²SCAN": 21.0, "HISS": 21.0, "r²SCAN": 19.0}}], "electron_capture": {"reaction": "B_Si–N_O(-1) + e⁻ → B_Si–N_O(-2)", "centre": "repulsive", "energy_released_eV": {"HSE06": 1.98, "DD-r²SCAN": 2.75, "HISS": 2.27, "r²SCAN": 1.67}, "barrier_on_the_curves_eV": {"r²SCAN": 0.04}, "Marcus's_barrier_eV": {"HSE06": 0.1, "DD-r²SCAN": 0.36, "HISS": 0.16, "r²SCAN": 0.04}, "emitted_light_eV": {"HSE06": 0.69, "DD-r²SCAN": 1.39, "HISS": 0.93, "r²SCAN": 0.42}, "its_width_at_0_K_eV": {"DD-r²SCAN": 0.72, "HISS": 0.72}, "absorbed_light_that_frees_the_carrier_eV": {"HSE06": 3.25, "DD-r²SCAN": 4.09, "HISS": 3.6, "r²SCAN": 2.88}, "doubts_on_the_cross_section": "With the coupling at B_Si–N_O(-1) instead, HSE06 gives 8.1e-23 cm². A point charge overstates the repulsion of so heavy or weakly screened a carrier.", "direct_multiphonon_cross_section_at_300_K_cm²": {"HSE06": 4.9e-21, "DD-r²SCAN": 4.2e-23, "HISS": 1.4e-21, "r²SCAN": 1.5e-20}, "its_range_among_the_hybrids_in_decades": 2.1, "in_HSE06": {"coupling_eV_per_u½Å": 0.015, "coupling_taken_at": "B_Si–N_O(-2)", "Sommerfeld_factor_at_300_K": 3.5e-05, "coefficient_at_300_K_cm³_per_s": 8.1e-14, "cross_section_cm²": {"150 K": 1.7e-22, "450 K": 2.7e-20}, "its_activation_energy_near_300_K_eV": 0.11}}, "hole_capture": {"reaction": "B_Si–N_O(-2) + h⁺ → B_Si–N_O(-1)", "centre": "attractive", "energy_released_eV": {"HSE06": 5.84, "DD-r²SCAN": 7.84, "HISS": 6.71, "r²SCAN": 4.94}, "barrier_rests_on_an_extended_curve_in": "HSE06, DD-r²SCAN, HISS and r²SCAN", "barrier_on_the_curves_eV": {"HSE06": "over 2.5", "DD-r²SCAN": "over 2.5", "HISS": "over 2.5", "r²SCAN": "over 2.5"}, "Marcus's_barrier_eV": {"HSE06": "over 2.5", "DD-r²SCAN": "over 2.5", "HISS": "over 2.5", "r²SCAN": "over 2.5"}, "emitted_light_eV": {"HSE06": 4.58, "DD-r²SCAN": 6.49, "HISS": 5.37, "r²SCAN": 3.72}, "its_width_at_0_K_eV": {"HSE06": 0.71, "DD-r²SCAN": 0.73, "HISS": 0.73, "r²SCAN": 0.69}, "absorbed_light_that_frees_the_carrier_eV": {"HSE06": 7.13, "DD-r²SCAN": 9.19, "HISS": 8.05, "r²SCAN": 6.19}, "doubts_on_the_cross_section": "In HSE06 the capture releases over three times its relaxation energy, where one vibration gives far too little, and other routes usually take over. An attractive centre often captures much faster through its hydrogen-like states.", "direct_multiphonon_cross_section_at_300_K_cm²": {"HSE06": "under 1e-24", "DD-r²SCAN": "under 1e-24", "HISS": "under 1e-24", "r²SCAN": "under 1e-24"}, "in_HSE06": {"coupling_eV_per_u½Å": 0.011, "coupling_taken_at": "B_Si–N_O(-1)", "Sommerfeld_factor_at_300_K": 130.0}}, "agreement_between_methods": {"the_level_lies": {"in the gap's upper half": "HSE06, DD-r²SCAN, HISS and r²SCAN"}, "the_lower_barrier_on_the_curves_is": {"the electron's": "HSE06, DD-r²SCAN, HISS and r²SCAN"}, "the_electron's_capture_is": {"inverted": "HSE06, DD-r²SCAN, HISS and r²SCAN"}, "the_hole's_capture_is": {"inverted": "HSE06, DD-r²SCAN, HISS and r²SCAN"}, "range_of_λ_among_the_hybrids_as_percent_of_its_mean": 6}, "atoms_in_HSE06": {"orbital_that_takes_the_carrier": "By Löwdin's projections at x = 0.5 and one k-point, which can make like atoms differ, it has 77% on N1 (mostly p) and 7% on Si1 (mostly p), and 0% on the half of the atoms that is furthest from the defect.", "bonds_and_near_distances_that_change_most_Å_from_-1_to_-2": ["Si1–N1 1.687 → 1.591", "B1–N1 1.529 → 1.439", "O3–B1 1.472 → 1.535", "Si1–O4 1.630 → 1.685", "O2–B1 1.472 → 1.523", "O1–B1 1.471 → 1.520"], "columns": "atom | place at x = 0, in Å from the defect's middle | move to x = 1, in Å | moments at x = 0 and 1, in μB | Bader charges likewise", "nearest_atoms": ["B1 | 0.43 0.27 -0.57 | -0.02 0.00 0.07 | 0.04 0.00 | 2.43 2.42", "N1 | -0.43 -0.27 0.57 | 0.06 0.09 0.04 | 0.76 0.00 | -1.59 -2.30", "O1 | 1.79 0.50 -0.05 | 0.09 -0.03 -0.09 | 0.02 0.00 | -1.64 -1.64", "O2 | -0.05 1.54 -1.13 | 0.05 0.04 -0.02 | 0.01 0.00 | -1.65 -1.65", "O3 | 0.42 -0.75 -1.64 | 0.01 0.04 -0.05 | 0.03 0.00 | -1.64 -1.64", "Si1 | -1.98 0.01 1.18 | 0.13 0.01 -0.01 | 0.08 0.00 | 3.30 3.26", "O4 | -1.93 1.14 2.36 | -0.11 -0.01 0.06 | 0.03 0.00 | -1.67 -1.68"]}, "curves_in_HSE06": {"columns": "x | Q in u½Å | the cell's energy in eV above its own minimum, of B_Si–N_O(-1) | of B_Si–N_O(-2). Brackets mark a point that the curve leaves out, as one charge's electrons are changing their state there or before it, and a dash one that wasn't obtained.", "points": ["-1.80 | -3.00 | 2.588 | 6.293", "-1.30 | -2.17 | 1.388 | 4.507", "-0.83 | -1.39 | 0.590 | 2.994", "-0.39 | -0.66 | 0.134 | 1.789", "0.00 | 0.00 | 0.000 | 0.951", "0.25 | 0.42 | 0.056 | 0.545", "0.50 | 0.83 | 0.228 | 0.246", "0.75 | 1.25 | 0.520 | 0.063", "1.00 | 1.67 | 0.936 | 0.000", "1.38 | 2.30 | 1.795 | 0.146", "1.76 | 2.93 | 2.957 | 0.607", "2.14 | 3.58 | 4.408 | 1.406", "2.54 | 4.24 | (6.164) | 2.604"]}, "host_crystal": {"primitive_cell_Å": ["4.9192 0.0000 0.0000", "-2.4596 4.2602 0.0000", "0.0000 0.0000 5.4160"], "supercell_matrix": [[-2, 1, 0], [-2, -3, 0], [2, 1, 2]], "nearest_image_Å": 13, "means_over_directions_in_r²SCAN": {"optical_permittivity": 2.4, "static_permittivity": 4.5, "mean_longitudinal_optical_phonon_meV": 124}, "masses_of_one_band_and_valley_in_HSE06": {"electron": {"density_of_states": 0.49, "harmonic_mean": 0.49}, "hole": {"density_of_states": 4.2, "harmonic_mean": 3.0}}}, "notes_on_the_results": {"notes_with_values_in_HSE06_unless_they_name_another_method": ["This B_Si–N_O(-2) lies 0.12 eV above the lowest that was found at that charge, and so is metastable. The level between the two charges' lowest states is at 5.73 eV from the valence band's edge.", "In the search for starts this pair at -2 lay above its separated parts at every Fermi level, so there it isn't bound, and would last only while they can't move.", "A level that involves a strongly relaxed state can depend on the cell. "]}, "run_times": ["HSE06 relaxation and search for lower electronic states in our DFT code, 4 runs (144 atoms): 21 to 40 s each on one H100.", "HSE06 in our DFT code: both charges' relaxations, the points of both curves, and the searches for lower electronic states (144 atoms): 150 s on one H100.", "HSE06 relaxation of the perfect supercell, and band edges in the primitive cell, in our DFT code (144 atoms): 15 s on one H200.", "HSE06 electron–phonon couplings with the band edges in our DFT code (144 atoms): 136 s on one H100.", "DD-r²SCAN in our DFT code: both charges' relaxations, the points of both curves, and the searches for lower electronic states (144 atoms): 244 s on one H100.", "DD-r²SCAN relaxation of the perfect supercell, and band edges in the primitive cell, in our DFT code (144 atoms): 14 s on one H200.", "HISS in our DFT code: both charges' relaxations, the points of both curves, and the searches for lower electronic states (144 atoms): 201 s on one H100.", "HISS relaxation of the perfect supercell, and band edges in the primitive cell, in our DFT code (144 atoms): 24 s on one H200.", "r²SCAN in our DFT code: both charges' relaxations, the points of both curves, and the searches for lower electronic states (144 atoms): 547 s on 32 vCPUs (AMD EPYC 9755).", "r²SCAN relaxation of the perfect supercell, and band edges in the primitive cell, in our DFT code (144 atoms): 10 s on 32 vCPUs (AMD EPYC)."]}